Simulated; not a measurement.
{"material": "HfC on 3C-SiC(110)", "family": "contacts to silicon carbide", "design": {"semiconductor": "3C-SiC", "face": "(110)", "contact": "HfC"}, "name": "HfC on 3C-SiC(110)", "semiconductor": "3C-SiC", "semiconductor_face": "(110)", "contact": "HfC", "contact_structure": "rock salt", "contact_space_group": "Fm-3m", "spin": "none, so any magnetic order is left out", "terminating_element": null, "segregated_element": null, "method": "Periodic cells of alternating semiconductor and contact, each with two interfaces and its own orientation of the contact, which takes the strain. The learned potential PET-MAD chose each cell's endings and arrangement. Our DFT code then relaxed all but the semiconductor's middle in r²SCAN (PAW, 480 eV). A barrier joins r²SCAN's Fermi level to the bulk's HSE06 band edges through the electrostatic potential in that middle, with spin–orbit coupling in the valence edge. It and the interface energy are means of the cell's two interfaces. The interface energy is against the bulk semiconductor and the strained contact, whose strain energy is the learned potential's, at the chemical potentials given, which are in the middle of any range that is left free, and against the pure element for any added atoms. That with no reservoir has each cell at the potentials that favour it least, of those that the two crystals allow. A relaxation has settled once its forces are under 0.12 eV/Å and the next step promises under 0.03 eV, or once they are under 0.35 eV/Å and two steps have gained under 0.03 eV.", "check_against_measurements": {"summary": "This method failed its comparison with measurements on such contacts. Against 8 published barriers of cleanly laid or reacted contacts on bare 6H-SiC, it was 0.39 eV off (root mean square), and 0.18 eV too high on average. Seven more, on oxygen-covered 3C-SiC, were 0.71 eV too low. Over all 15, the difference between two contacts was 0.51 eV off, which is worse than the 0.41 eV of predicting none, and had the right sign in only 12 of 23 pairs that differ by 0.2 eV or more. Most compounds, and interface energies, are unchecked. The calculated gaps are 0.11 to 0.14 eV under the measured ones in Hara's thesis (Kyoto University). So these values are this method's, and aren't known to be a real contact's.", "properties": {}}, "notes": ["with one cell, the barrier is that of the arrangement found, and another search could give a different one", "every interface is clean and at 0 K; the search lets the outer 3 to 4 Å of each crystal mix, which for a reactive metal can take up most or all of the contact, as that may be only 11 Å thick", "the search is short and can miss the lowest arrangement, and the barriers have no image lowering or band bending", "the k-mesh is shifted to leave out the zone's centre, so states at a band's very edge aren't sampled; a negative barrier means that the Fermi level lies in the band, and its size is rough", "VASP supplied the band edges' small steps from the k-mesh to the true extrema, and the spin–orbit shift"], "electron_barrier_eV": 0.15, "hole_barrier_eV": 2.07, "hse06_band_gap_eV": 2.22, "interface_energy_J_per_m2": 3.12, "interface_energy_with_no_reservoir_J_per_m2": 3.29, "values_are": "means over the cells", "cells_without_a_result": 0, "barrier_standard_error_eV": 0.27, "barrier_standard_error_is": "from the 0.27 eV by which such a contact's cells usually scatter", "chemical_potentials_against_the_elements_eV": {"Si": -0.36, "C": -0.36, "Hf": -1.93}, "cells": [{"contact_face": "(100)", "contact_strains_percent": [4.9, -1.1], "area_angstrom2": 67.0, "formula": "C100Hf36Si68", "electron_barrier_eV": 0.15, "hole_barrier_eV": 2.07, "interface_energy_J_per_m2": 3.12, "k_mesh": [4, 4, 1], "largest_force_eV_per_angstrom": 0.076, "relaxation_settled": true, "thickest_mixed_layer_angstrom": 0.0, "contact_atoms": 72, "contact_atoms_over_3.6_angstrom_from_the_semiconductors": 48, "structure_from_the_learned_potential": {"lattice_angstrom": [[-6.157, 4.354, 0.0], [-3.079, -8.707, 0.0], [2.009, 1.465, 34.972]], "species": ["C", "C", "Hf", "Hf", "Hf", "Hf", "Hf", "C", "C", "C", "C", "Hf", "Hf", "Hf", "Hf", "Hf", "Hf", "Hf", "C", "C", "C", "C", "C", "C", "C", "Si", "Si", "Si", "C", "Si", "C", "Si", "Si", "Si", "C", "C", "Si", "C", "C", "Si", "C", "Si", "C", "Si", "C", "C", "Si", "Si", "Si", "C", "Si", "C", "Si", "C", "Si", "C", "Si", "C", "Si", "C", "Si", "C", "Si", "C", "Si", "C", "Si", "C", "Si", "C", "Si", "C", "Si", "C", "Si", "C", "Si", "C", "Si", "C", "Si", "C", "Si", "C", "Si", "C", "Si", "C", "Si", "C", "Si", "C", "Si", "C", "Si", "C", "Si", "C", "Si", "C", "Si", "C", "Si", "C", "Si", "C", "Si", "C", "Si", "C", "Si", "C", "Si", "C", "Si", "C", "Si", "C", "Si", "C", "Si", "C", "Si", "C", "Si", "C", "Si", "C", "Si", "C", "C", "Si", "C", "Si", "Si", "Si", "C", "Si", "C", "C", "Si", "Si", "C", "C", "Si", "C", "C", "Si", "C", "Si", "Si", "Si", "Si", "C", "Si", "C", "C", "C", "C", "Hf", "C", "Hf", "C", "Hf", "Hf", "C", "Hf", "Hf", "Hf", "C", "Hf", "Hf", "C", "C", "Hf", "C", "C", "Hf", "Hf", "C", "C", "C", "C", "C", "C", "C", "Hf", "Hf", "Hf", "Hf", "Hf", "Hf", "C", "C", "C", "C", "C", "C", "Hf", "Hf", "Hf", "Hf", "Hf", "Hf"], "cartesian_positions_angstrom": [[-1.911, -0.204, -14.11], [-8.054, -3.088, -14.065], [-2.698, -2.397, -14.146], [-7.293, -0.91, -14.111], [-5.754, 3.456, -14.105], [-4.243, 0.515, -14.102], [-5.781, -3.829, -14.088], [-6.525, 1.252, -14.014], [-3.459, -4.585, -14.007], [-6.547, -6.021, -13.999], [-5.01, -1.652, -14.003], [-4.212, -6.758, -14.079], [-1.93, -0.283, -11.975], [-6.53, -6.032, -11.868], [-7.982, -2.987, -11.853], [-3.468, -4.525, -11.852], [-6.631, 1.314, -11.85], [-4.878, -1.676, -11.836], [-2.712, -2.382, -11.828], [-5.721, -3.885, -11.692], [-5.812, 3.463, -11.646], [-4.168, 0.471, -11.626], [-4.282, -6.784, -11.561], [-7.348, -0.802, -11.504], [-4.574, -7.543, -10.177], [-6.074, 4.231, -9.943], [-3.494, 0.419, -9.854], [-6.016, -3.88, -9.827], [-7.767, -3.314, -9.704], [-7.559, -0.249, -9.655], [-3.179, -1.1, -8.615], [-4.512, -6.444, -8.6], [-1.572, -2.284, -8.569], [-4.8, -2.167, -8.523], [-6.048, -5.363, -8.535], [-2.961, -5.357, -8.533], [-4.467, 2.139, -8.474], [-6.14, 3.11, -8.486], [-6.318, -1.051, -8.414], [-7.758, -2.26, -8.27], [-4.585, -7.627, -7.042], [-3.072, -0.024, -6.976], [-4.638, -3.224, -6.941], [-3.089, -4.313, -6.957], [-1.568, -3.226, -6.924], [-4.592, 1.086, -6.923], [-6.159, 4.282, -6.93], [-6.134, -4.361, -6.908], [-6.181, 0.038, -6.91], [-7.71, -3.342, -6.808], [-4.621, -2.157, -5.387], [-6.141, -5.464, -5.396], [-4.609, 2.172, -5.38], [-6.166, -1.075, -5.387], [-1.55, -2.169, -5.377], [-3.088, -5.433, -5.417], [-4.606, -6.551, -5.422], [-3.073, -1.075, -5.408], [-7.706, -2.174, -5.354], [-6.164, 3.245, -5.38], [-3.079, 0.0, -3.848], [-4.618, -3.265, -3.848], [-6.157, -4.354, -3.848], [-4.618, 1.088, -3.848], [0.0, 0.0, -3.848], [-1.539, -3.265, -3.848], [-3.079, -4.354, -3.848], [-1.539, 1.088, -3.848], [-6.157, 0.0, -3.848], [-7.696, -3.265, -3.848], [-4.618, -6.531, -2.309], [-3.079, -1.088, -2.309], [-4.618, -2.177, -2.309], [-6.157, -5.442, -2.309], [-7.696, -2.177, -2.309], [-6.157, 3.265, -2.309], [-1.539, -2.177, -2.309], [-3.079, -5.442, -2.309], [-4.618, 2.177, -2.309], [-6.157, -1.088, -2.309], [-3.079, -4.354, -0.77], [-1.539, 1.088, -0.77], [-3.079, 0.0, -0.77], [-4.618, -3.265, -0.77], [-6.157, 0.0, -0.77], [-7.696, -3.265, -0.77], [0.0, 0.0, -0.77], [-1.539, -3.265, -0.77], [-6.157, -4.354, -0.77], [-4.618, 1.088, -0.77], [-1.539, -2.177, 0.77], [-3.079, -5.442, 0.77], [-4.618, -6.531, 0.77], [-3.079, -1.088, 0.77], [-4.618, 2.177, 0.77], [-6.157, -1.088, 0.77], [-7.696, -2.177, 0.77], [-6.157, 3.265, 0.77], [-4.618, -2.177, 0.77], [-6.157, -5.442, 0.77], [0.0, 0.0, 2.309], [-1.539, -3.265, 2.309], [-3.079, -4.354, 2.309], [-1.539, 1.088, 2.309], [-6.157, -4.354, 2.309], [-4.618, 1.088, 2.309], [-6.157, 0.0, 2.309], [-7.696, -3.265, 2.309], [-3.079, 0.0, 2.309], [-4.618, -3.265, 2.309], [-7.696, -2.177, 3.848], [-6.157, 3.265, 3.848], [-1.539, -2.177, 3.848], [-3.079, -5.442, 3.848], [-4.618, -2.177, 3.848], [-6.157, -5.442, 3.848], [-4.618, 2.177, 3.848], [-6.157, -1.088, 3.848], [-4.618, -6.531, 3.848], [-3.079, -1.088, 3.848], [-6.158, 0.003, 5.37], [-7.702, -3.266, 5.392], [-0.004, -0.006, 5.383], [-1.554, -3.275, 5.384], [-3.065, -0.007, 5.406], [-4.613, -3.252, 5.395], [-6.154, -4.353, 5.396], [-4.603, 1.07, 5.386], [-3.094, -4.35, 5.38], [-1.539, 1.088, 5.406], [-6.163, 3.167, 6.865], [-4.588, 2.161, 6.908], [-6.157, -1.09, 6.889], [-7.726, -2.161, 6.918], [-4.602, -2.157, 6.93], [-1.562, -2.221, 6.929], [-3.112, -5.424, 6.924], [-4.614, -6.545, 6.965], [-6.156, -5.425, 6.952], [-3.054, -1.054, 7.014], [-6.087, 4.133, 8.417], [-6.067, -0.042, 8.427], [-7.806, -3.232, 8.453], [-1.55, -3.39, 8.474], [-6.183, -4.283, 8.507], [-4.607, 1.151, 8.518], [-4.672, -3.18, 8.522], [-3.156, -4.435, 8.538], [-4.455, -7.665, 8.553], [-3.025, 0.088, 8.594], [-3.03, -6.784, 9.607], [-5.162, -1.748, 9.782], [-4.692, 2.589, 9.836], [-6.178, -5.291, 9.97], [-1.759, -2.392, 9.996], [-3.172, -1.007, 10.16], [-2.987, -7.347, 11.432], [-3.016, -0.205, 11.511], [-5.946, -1.706, 11.526], [-5.322, -6.606, 11.632], [-1.459, -3.055, 11.674], [-6.73, -3.827, 11.692], [-4.733, 2.633, 11.754], [-0.621, -0.817, 11.782], [-2.315, -5.186, 11.809], [-4.416, -4.495, 11.849], [-5.327, 0.517, 11.844], [-3.757, -2.434, 11.964], [-2.97, -0.174, 14.012], [-5.316, -6.726, 13.922], [-4.522, 2.725, 14.008], [-2.98, -7.421, 14.029], [-6.848, -3.818, 13.94], [-5.311, 0.512, 13.974], [-6.081, -1.664, 14.061], [-0.687, -0.879, 13.97], [-2.187, -5.273, 13.981], [-1.443, -3.069, 14.073], [-4.563, -4.573, 14.082], [-3.746, -2.353, 14.083], [-4.528, 2.712, 16.298], [-2.989, -0.182, 16.294], [-1.44, -3.092, 16.312], [-6.069, -1.644, 16.296], [-4.532, -4.552, 16.329], [-2.986, -7.442, 16.27], [-2.217, -5.265, 16.324], [-6.845, -3.824, 16.319], [-5.312, -6.724, 16.312], [-0.674, -0.908, 16.31], [-5.29, 0.542, 16.321], [-3.757, -2.361, 16.338], [-5.291, 0.541, 18.63], [-3.754, -2.37, 18.638], [-2.22, -5.269, 18.631], [-6.831, -3.818, 18.616], [-5.303, -6.723, 18.621], [-0.684, -0.921, 18.596], [-2.99, -7.441, 18.578], [-4.522, 2.721, 18.594], [-2.989, -0.19, 18.591], [-1.456, -3.098, 18.603], [-6.064, -1.637, 18.589], [-4.526, -4.545, 18.604]]}, "structure_relaxed_in_r2scan": {"lattice_angstrom": [[-6.157, 4.354, 0.0], [-3.079, -8.707, 0.0], [1.989, 1.463, 34.989]], "species": ["C", "C", "Hf", "Hf", "Hf", "Hf", "Hf", "C", "C", "C", "C", "Hf", "Hf", "Hf", "Hf", "Hf", "Hf", "Hf", "C", "C", "C", "C", "C", "C", "C", "Si", "Si", "Si", "C", "Si", "C", "Si", "Si", "Si", "C", "C", "Si", "C", "C", "Si", "C", "Si", "C", "Si", "C", "C", "Si", "Si", "Si", "C", "Si", "C", "Si", "C", "Si", "C", "Si", "C", "Si", "C", "Si", "C", "Si", "C", "Si", "C", "Si", "C", "Si", "C", "Si", "C", "Si", "C", "Si", "C", "Si", "C", "Si", "C", "Si", "C", "Si", "C", "Si", "C", "Si", "C", "Si", "C", "Si", "C", "Si", "C", "Si", "C", "Si", "C", "Si", "C", "Si", "C", "Si", "C", "Si", "C", "Si", "C", "Si", "C", "Si", "C", "Si", "C", "Si", "C", "Si", "C", "Si", "C", "Si", "C", "Si", "C", "Si", "C", "Si", "C", "Si", "C", "C", "Si", "C", "Si", "Si", "Si", "C", "Si", "C", "C", "Si", "Si", "C", "C", "Si", "C", "C", "Si", "C", "Si", "Si", "Si", "Si", "C", "Si", "C", "C", "C", "C", "Hf", "C", "Hf", "C", "Hf", "Hf", "C", "Hf", "Hf", "Hf", "C", "Hf", "Hf", "C", "C", "Hf", "C", "C", "Hf", "Hf", "C", "C", "C", "C", "C", "C", "C", "Hf", "Hf", "Hf", "Hf", "Hf", "Hf", "C", "C", "C", "C", "C", "C", "Hf", "Hf", "Hf", "Hf", "Hf", "Hf"], "cartesian_positions_angstrom": [[-1.894, -0.204, -14.11], [-8.052, -3.079, -14.074], [-2.674, -2.394, -14.153], [-7.286, -0.912, -14.133], [-5.746, 3.456, -14.12], [-4.223, 0.52, -14.122], [-5.761, -3.82, -14.106], [-6.512, 1.252, -14.023], [-3.444, -4.576, -14.021], [-6.529, -6.01, -14.007], [-4.99, -1.642, -14.003], [-4.2, -6.756, -14.123], [-1.902, -0.275, -11.974], [-6.519, -6.032, -11.892], [-7.962, -2.996, -11.87], [-3.46, -4.543, -11.878], [-6.594, 1.305, -11.867], [-4.863, -1.676, -11.846], [-2.703, -2.378, -11.836], [-5.705, -3.869, -11.696], [-5.782, 3.457, -11.645], [-4.158, 0.472, -11.622], [-4.282, -6.753, -11.549], [-7.346, -0.799, -11.511], [-4.584, -7.559, -10.156], [-6.072, 4.24, -9.942], [-3.463, 0.433, -9.86], [-6.036, -3.879, -9.84], [-7.773, -3.314, -9.697], [-7.551, -0.251, -9.672], [-3.176, -1.1, -8.618], [-4.51, -6.449, -8.607], [-1.576, -2.274, -8.568], [-4.796, -2.151, -8.512], [-6.049, -5.366, -8.54], [-2.963, -5.349, -8.525], [-4.484, 2.142, -8.465], [-6.146, 3.114, -8.492], [-6.319, -1.045, -8.417], [-7.76, -2.251, -8.28], [-4.591, -7.628, -7.033], [-3.08, -0.024, -6.975], [-4.64, -3.224, -6.93], [-3.09, -4.312, -6.954], [-1.574, -3.221, -6.914], [-4.603, 1.083, -6.906], [-6.161, 4.286, -6.937], [-6.135, -4.358, -6.917], [-6.191, 0.04, -6.914], [-7.71, -3.338, -6.814], [-4.621, -2.159, -5.391], [-6.146, -5.462, -5.395], [-4.613, 2.17, -5.381], [-6.164, -1.076, -5.383], [-1.552, -2.168, -5.38], [-3.089, -5.437, -5.41], [-4.61, -6.553, -5.425], [-3.075, -1.074, -5.399], [-7.704, -2.177, -5.36], [-6.166, 3.247, -5.377], [-3.079, 0.0, -3.848], [-4.618, -3.265, -3.848], [-6.157, -4.354, -3.848], [-4.618, 1.088, -3.848], [0.0, 0.0, -3.848], [-1.539, -3.265, -3.848], [-3.079, -4.354, -3.848], [-1.539, 1.088, -3.848], [-6.157, 0.0, -3.848], [-7.696, -3.265, -3.848], [-4.618, -6.531, -2.309], [-3.079, -1.088, -2.309], [-4.618, -2.177, -2.309], [-6.157, -5.442, -2.309], [-7.696, -2.177, -2.309], [-6.157, 3.265, -2.309], [-1.539, -2.177, -2.309], [-3.079, -5.442, -2.309], [-4.618, 2.177, -2.309], [-6.157, -1.088, -2.309], [-3.079, -4.354, -0.77], [-1.539, 1.088, -0.77], [-3.079, 0.0, -0.77], [-4.618, -3.265, -0.77], [-6.157, 0.0, -0.77], [-7.696, -3.265, -0.77], [0.0, 0.0, -0.77], [-1.539, -3.265, -0.77], [-6.157, -4.354, -0.77], [-4.618, 1.088, -0.77], [-1.539, -2.177, 0.77], [-3.079, -5.442, 0.77], [-4.618, -6.531, 0.77], [-3.079, -1.088, 0.77], [-4.618, 2.177, 0.77], [-6.157, -1.088, 0.77], [-7.696, -2.177, 0.77], [-6.157, 3.265, 0.77], [-4.618, -2.177, 0.77], [-6.157, -5.442, 0.77], [0.0, 0.0, 2.309], [-1.539, -3.265, 2.309], [-3.079, -4.354, 2.309], [-1.539, 1.088, 2.309], [-6.157, -4.354, 2.309], [-4.618, 1.088, 2.309], [-6.157, 0.0, 2.309], [-7.696, -3.265, 2.309], [-3.079, 0.0, 2.309], [-4.618, -3.265, 2.309], [-7.696, -2.177, 3.848], [-6.157, 3.265, 3.848], [-1.539, -2.177, 3.848], [-3.079, -5.442, 3.848], [-4.618, -2.177, 3.848], [-6.157, -5.442, 3.848], [-4.618, 2.177, 3.848], [-6.157, -1.088, 3.848], [-4.618, -6.531, 3.848], [-3.079, -1.088, 3.848], [-6.16, 0.006, 5.37], [-7.701, -3.265, 5.391], [-0.003, -0.006, 5.382], [-1.555, -3.272, 5.383], [-3.063, -0.007, 5.407], [-4.613, -3.249, 5.392], [-6.152, -4.351, 5.399], [-4.602, 1.073, 5.386], [-3.095, -4.348, 5.382], [-1.537, 1.088, 5.401], [-6.156, 3.168, 6.853], [-4.584, 2.167, 6.914], [-6.161, -1.084, 6.876], [-7.728, -2.156, 6.922], [-4.604, -2.149, 6.931], [-1.557, -2.216, 6.934], [-3.115, -5.419, 6.917], [-4.607, -6.545, 6.965], [-6.152, -5.42, 6.949], [-3.054, -1.05, 7.005], [-6.06, 4.151, 8.394], [-6.074, -0.026, 8.421], [-7.798, -3.222, 8.453], [-1.553, -3.381, 8.478], [-6.174, -4.268, 8.508], [-4.606, 1.164, 8.523], [-4.669, -3.166, 8.515], [-3.153, -4.415, 8.535], [-4.443, -7.671, 8.543], [-3.023, 0.089, 8.605], [-3.023, -6.797, 9.621], [-5.159, -1.737, 9.786], [-4.668, 2.603, 9.852], [-6.151, -5.267, 9.975], [-1.764, -2.383, 10.01], [-3.174, -1.0, 10.158], [-2.999, -7.348, 11.443], [-3.011, -0.178, 11.512], [-5.981, -1.713, 11.501], [-5.33, -6.605, 11.638], [-1.465, -3.06, 11.693], [-6.748, -3.827, 11.688], [-4.745, 2.627, 11.754], [-0.632, -0.824, 11.817], [-2.313, -5.191, 11.815], [-4.406, -4.497, 11.853], [-5.325, 0.508, 11.868], [-3.751, -2.428, 11.95], [-2.978, -0.176, 14.046], [-5.322, -6.721, 13.933], [-4.513, 2.732, 14.007], [-2.983, -7.418, 14.062], [-6.839, -3.818, 13.948], [-5.312, 0.52, 13.973], [-6.07, -1.668, 14.086], [-0.697, -0.876, 13.982], [-2.19, -5.285, 13.984], [-1.456, -3.077, 14.075], [-4.566, -4.57, 14.072], [-3.76, -2.351, 14.079], [-4.534, 2.712, 16.296], [-2.994, -0.181, 16.3], [-1.447, -3.085, 16.309], [-6.071, -1.64, 16.297], [-4.536, -4.55, 16.331], [-2.991, -7.441, 16.278], [-2.226, -5.266, 16.326], [-6.843, -3.828, 16.336], [-5.315, -6.718, 16.33], [-0.669, -0.912, 16.319], [-5.301, 0.549, 16.338], [-3.758, -2.363, 16.339], [-5.302, 0.544, 18.635], [-3.76, -2.365, 18.646], [-2.23, -5.272, 18.638], [-6.829, -3.816, 18.625], [-5.302, -6.715, 18.632], [-0.686, -0.921, 18.61], [-2.994, -7.44, 18.586], [-4.529, 2.715, 18.604], [-2.987, -0.191, 18.595], [-1.458, -3.096, 18.598], [-6.059, -1.642, 18.589], [-4.534, -4.541, 18.605]]}}], "notes_on_the_results": {"notes": ["the search could add or remove atoms at the chemical potentials given, as if from a reservoir, and the interface energy includes what that gained; had the two crystals been their only source, with pure elements left over, the same cells would give 3.29 J/m², or less if those elements reacted in turn"]}, "run_times": ["structure search with the learned potential PET-MAD, 4 runs (80 to 217 atoms): 382 to 1,170 s each on 16 vCPUs (AMD EPYC, Intel Xeon).", "r²SCAN relaxation in our DFT code (204 atoms): 137 s on 16 vCPUs (AMD EPYC).", "r²SCAN single point in our DFT code (204 atoms): 1,400 s on 16 vCPUs (Intel Xeon)."]}